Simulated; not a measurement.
{"material": "amorphous SiO₂/largely crystalline HfO₂ with an oxide layer of 75% Pb and 25% Sc", "family": "dipole layers between amorphous silica and largely crystalline hafnia", "design": {"dopant": "Sc", "codopant": "Pb", "share": 75}, "added_cations_1e14_per_cm2": {"Pb": 5.44, "Sc": 1.81}, "method": "Learned potentials made this structure. NEP89 quenched the two films, and PET-MAD relaxed them, and then, with every mass set to 25 u, melted the middle of the stack at 5000 K, held it at 3200 K for 4.5 ps, cooled it to 1400 K in 9 ps and then to 100 K, and relaxed it. r²SCAN at 500 eV (PAW, Γ point, dipole correction) then relaxed it for up to 12 steps, towards 0.12 eV/Å. Atoms tagged 0 stayed where the potentials put them, and those tagged 2 moved as one body. The undoped stacks' and crystalline oxides' values were calculated beforehand in the DFT code, with the same PAW files. A threshold shift is the vacuum step of a blank, which is the same stack with a layer of HfO₂, less this stack's.", "check_against_measurements": "This method missed its check: for six elements, differences between mean shifts were 0.32 V off, where 0.25 was allowed and predicting no change gives 0.44. That supports a large change's direction, and not its size. The other quantities are unchecked. No measured shift was compared for Pb. Measured with Sc alone, in other stacks: −0.05 V for a whole film of its oxide, with fixed charge taken out (Adachi et al., ECS Transactions 11(4), 157, 2007).", "limits": "There is no silicon channel, gate metal or fixed charge, and the layer was put at the interface by hand. The potentials have no explicit long-range electrostatics. PET-MAD's energies favour large dipoles more than r²SCAN's do, so it probably exaggerates differences between layers. The slab's free faces can set its gap. The melt's height is fixed by an assumed volume for each oxide, which the added thickness mostly repeats.", "note": "This is one small glass. Its step scatters from glass to glass by 0.6 to 1.2 V, depending on the layer, so only the mean of many is a prediction. A state's shares are as the DFT code divides it among the atoms, and another division would give other shares.", "zero_of_the_shifts": "The blank only adds HfO₂ to HfO₂, which should shift nothing, yet its vacuum step lies 0.26 ± 0.05 V from that of the stack with no layer, for an unknown cause. So the zero of these shifts is unsure by about that much, and those from the blank were mostly more negative than the measured ones.", "threshold_shift_of_all_cells_V": {"mean": -0.781, "standard_error": 0.069, "cells": 127, "mean_from_the_stack_with_no_layer": -0.507}, "r2SCAN": {"vacuum_step_hafnia_less_silica_eV": -1.265, "slab_gap_eV": 3.621, "highest_filled_state_shares": {"Si": 0.0, "O": 0.73, "Hf": 0.05, "Sc": 0.0, "Pb": 0.22}, "lowest_empty_state_shares": {"Si": 0.01, "O": 0.42, "Hf": 0.1, "Sc": 0.0, "Pb": 0.46}, "threshold_shift_V": -0.279, "largest_force_left_eV_per_angstrom": 0.107, "dopants": {"Pb": {"effective_coordination_number": 3.38, "oxygen_bond_angstrom": 2.331, "share_of_its_oxygens_on_Si": 0.15, "share_of_its_oxygens_on_Hf": 0.85}, "Sc": {"effective_coordination_number": 4.74, "oxygen_bond_angstrom": 2.033, "share_of_its_oxygens_on_Si": 0.1, "share_of_its_oxygens_on_Hf": 0.9}}, "Si_O_Si_bridges": 46, "oxygens_on_one_Si": 4, "O_O_bonds": 0}, "structure_from_the_learned_potentials": {"cell_angstrom": [10.5, 10.5, 29.0], "elements": "Si O Si Si Si O O O O Si O O Si O O O O O Si O O Si O O Si Si O Si O Si O O O O Si O O Si O Si O O O Si Si O Si Si Si O Si O O O Si O O O O O O O O Si O O O O O Si O O Hf O Hf O O O O O O Hf O O O Hf Hf O Hf O O Hf Hf Hf O O Hf O Hf O O Hf Hf Hf O Hf O O O Hf O O Hf Hf Hf O O O O O O Hf O O Hf O O O O O O O O O O Hf O O Hf Hf O O O O Sc O Pb O O O Pb O Pb Pb Pb Pb O Sc O O O", "tags": "00001001110001000001110011011001110110111000011011000011100110111100100022121212221221212222211121112112212222112212212112211122222111111211111111111111111111111", "positions_angstrom": [[8.664, 9.329, 6.069], [10.185, 8.838, 6.008], [7.684, 6.596, 5.922], [7.259, 2.282, 8.348], [7.831, 9.017, 11.372], [2.057, 10.131, 5.99], [5.978, 1.662, 7.554], [2.707, 5.484, 11.063], [4.659, 6.942, 12.136], [2.85, 2.405, 8.914], [9.453, 3.037, 5.075], [3.985, 9.291, 7.465], [4.941, 5.082, 6.095], [10.201, 0.17, 9.157], [10.035, 4.465, 7.324], [1.264, 8.725, 8.054], [8.048, 9.364, 7.589], [1.68, 3.224, 8.121], [7.469, 8.053, 8.388], [4.684, 1.051, 11.697], [3.702, 7.378, 9.583], [2.109, 9.887, 11.995], [6.226, 5.941, 5.579], [8.746, 0.332, 5.459], [5.318, 4.354, 8.977], [4.081, 6.323, 10.806], [8.416, 2.32, 7.233], [9.185, 0.934, 10.196], [4.259, 3.16, 8.973], [5.539, 1.998, 6.008], [4.389, 0.881, 5.738], [0.462, 6.532, 12.029], [10.434, 8.293, 10.268], [7.757, 1.333, 9.526], [3.386, 0.126, 6.779], [2.554, 2.212, 10.496], [0.476, 5.014, 9.767], [2.026, 5.938, 5.943], [8.683, 10.369, 11.32], [4.905, 9.955, 11.452], [6.825, 3.736, 8.922], [6.88, 1.986, 5.086], [7.811, 8.13, 5.321], [4.512, 8.522, 8.766], [0.859, 4.606, 8.238], [9.869, 2.154, 10.923], [3.28, 1.932, 11.934], [1.22, 8.806, 6.432], [1.136, 5.26, 11.24], [5.214, 5.272, 10.279], [9.922, 4.499, 5.695], [8.8, 5.603, 5.3], [1.813, 5.718, 7.544], [5.887, 7.891, 8.248], [10.372, 8.008, 11.868], [0.675, 4.129, 12.3], [6.352, 9.35, 12.022], [4.932, 5.23, 7.699], [3.539, 5.602, 5.477], [1.918, 9.912, 10.378], [2.2, 0.874, 12.652], [0.9, 5.006, 5.179], [4.882, 9.668, 9.877], [0.713, 9.42, 9.401], [7.722, 8.221, 9.971], [8.79, 8.075, 12.325], [4.967, 3.49, 5.784], [1.839, 7.519, 5.69], [3.618, 9.304, 12.252], [8.409, 1.913, 5.662], [7.998, 6.759, 7.536], [3.024, 1.074, 8.023], [6.219, 5.187, 22.399], [7.331, 3.437, 22.108], [5.025, 3.347, 19.775], [10.052, 10.435, 21.911], [8.192, 10.112, 19.112], [7.661, 1.688, 23.922], [8.258, 1.844, 16.756], [4.852, 1.684, 23.874], [10.051, 3.43, 21.907], [3.555, 10.434, 23.498], [6.466, 3.365, 18.265], [2.083, 10.434, 22.106], [7.332, 10.439, 22.109], [4.638, 10.387, 19.799], [0.967, 1.684, 22.388], [3.788, 1.697, 19.286], [0.969, 8.684, 22.39], [2.41, 8.685, 23.92], [2.41, 1.687, 23.914], [8.807, 3.434, 23.496], [0.969, 5.183, 22.389], [7.318, 1.432, 18.517], [3.529, 4.182, 18.801], [0.415, 8.669, 20.211], [6.22, 8.688, 22.397], [5.96, 5.118, 20.256], [10.051, 6.783, 19.747], [0.871, 5.247, 20.239], [4.803, 10.437, 21.915], [1.836, 8.93, 17.764], [9.16, 7.048, 16.572], [8.806, 10.437, 23.498], [7.663, 5.185, 23.925], [10.036, 0.068, 19.788], [10.104, 1.685, 23.867], [4.853, 5.186, 23.873], [2.081, 6.934, 22.107], [6.216, 1.688, 22.398], [0.169, 10.187, 17.926], [8.954, 1.972, 19.536], [3.555, 6.933, 23.499], [3.553, 3.434, 23.498], [6.897, 8.672, 18.312], [10.05, 6.933, 21.907], [4.853, 8.684, 23.87], [2.759, 7.039, 17.728], [2.41, 5.184, 23.919], [5.938, 8.834, 20.198], [6.119, 1.588, 20.271], [8.809, 6.935, 23.498], [7.663, 8.691, 23.924], [5.668, 7.019, 17.832], [10.378, 3.421, 19.692], [0.175, 7.344, 17.878], [4.802, 6.935, 21.914], [10.105, 5.182, 23.864], [4.802, 3.435, 21.915], [2.082, 3.436, 22.102], [10.105, 8.68, 23.866], [9.008, 4.883, 19.358], [3.126, 9.288, 19.216], [5.813, 10.479, 18.06], [6.341, 3.462, 14.696], [4.221, 7.236, 16.361], [9.401, 3.567, 14.556], [7.331, 6.938, 22.114], [7.888, 3.565, 15.8], [2.685, 2.521, 17.772], [0.84, 1.632, 20.283], [7.978, 8.571, 16.588], [2.411, 0.6, 17.077], [0.873, 9.051, 12.644], [7.164, 5.409, 18.676], [8.195, 7.22, 18.992], [0.804, 4.903, 14.561], [10.014, 6.634, 14.915], [4.404, 5.809, 15.025], [0.709, 3.0, 17.838], [6.101, 7.057, 13.737], [3.606, 3.141, 12.905], [8.965, 3.685, 12.117], [3.91, 10.493, 15.275], [3.585, 6.445, 19.725], [0.064, 1.16, 16.249], [8.007, 5.363, 16.725], [4.411, 3.842, 14.587], [3.446, 3.015, 16.061], [2.724, 8.751, 15.968], [5.232, 8.552, 15.252]]}, "structure_after_r2SCAN": {"cell_angstrom": [10.5, 10.5, 29.0], "elements": "Si O Si Si Si O O O O Si O O Si O O O O O Si O O Si O O Si Si O Si O Si O O O O Si O O Si O Si O O O Si Si O Si Si Si O Si O O O Si O O O O O O O O Si O O O O O Si O O Hf O Hf O O O O O O Hf O O O Hf Hf O Hf O O Hf Hf Hf O O Hf O Hf O O Hf Hf Hf O Hf O O O Hf O O Hf Hf Hf O O O O O O Hf O O Hf O O O O O O O O O O Hf O O Hf Hf O O O O Sc O Pb O O O Pb O Pb Pb Pb Pb O Sc O O O", "tags": "00001001110001000001110011011001110110111000011011000011100110111100100022121212221221212222211121112112212222112212212112211122222111111211111111111111111111111", "positions_angstrom": [[8.664, 9.329, 6.069], [10.185, 8.838, 6.008], [7.684, 6.596, 5.922], [7.259, 2.282, 8.348], [7.832, 9.011, 11.377], [2.057, 10.131, 5.99], [5.978, 1.662, 7.554], [2.705, 5.497, 11.058], [4.683, 6.921, 12.141], [2.842, 2.401, 8.903], [9.453, 3.037, 5.075], [3.985, 9.291, 7.465], [4.941, 5.082, 6.095], [10.183, 0.136, 9.143], [10.035, 4.465, 7.324], [1.264, 8.725, 8.054], [8.048, 9.364, 7.589], [1.68, 3.224, 8.121], [7.469, 8.053, 8.388], [4.656, 0.984, 11.709], [3.707, 7.377, 9.589], [2.098, 9.79, 11.974], [6.226, 5.941, 5.579], [8.746, 0.332, 5.459], [5.314, 4.35, 8.976], [4.082, 6.317, 10.807], [8.416, 2.32, 7.233], [9.175, 0.916, 10.179], [4.246, 3.165, 8.998], [5.539, 1.998, 6.008], [4.389, 0.881, 5.738], [0.354, 6.415, 11.961], [10.408, 8.253, 10.242], [7.743, 1.311, 9.515], [3.386, 0.126, 6.779], [2.518, 2.131, 10.46], [0.484, 4.969, 9.764], [2.026, 5.938, 5.943], [8.692, 10.358, 11.32], [4.908, 9.897, 11.452], [6.821, 3.734, 8.914], [6.88, 1.986, 5.086], [7.811, 8.13, 5.321], [4.512, 8.522, 8.766], [0.859, 4.606, 8.238], [9.878, 2.145, 10.861], [3.225, 1.824, 11.886], [1.22, 8.806, 6.432], [1.146, 5.198, 11.238], [5.22, 5.27, 10.278], [9.922, 4.499, 5.695], [8.8, 5.603, 5.3], [1.813, 5.718, 7.544], [5.887, 7.891, 8.248], [10.351, 7.91, 11.826], [0.815, 3.984, 12.244], [6.355, 9.333, 12.016], [4.932, 5.23, 7.699], [3.539, 5.602, 5.477], [1.911, 9.842, 10.365], [2.152, 0.78, 12.614], [0.9, 5.006, 5.179], [4.881, 9.661, 9.872], [0.689, 9.39, 9.397], [7.72, 8.215, 9.972], [8.786, 8.054, 12.323], [4.967, 3.49, 5.784], [1.839, 7.519, 5.69], [3.615, 9.223, 12.232], [8.409, 1.913, 5.662], [7.998, 6.759, 7.536], [3.024, 1.074, 8.023], [6.598, 4.244, 22.072], [7.71, 2.494, 21.781], [5.42, 2.401, 19.445], [10.431, 9.492, 21.584], [8.569, 9.175, 18.8], [8.04, 0.745, 23.595], [8.634, 0.858, 16.444], [5.231, 0.741, 23.547], [10.43, 2.487, 21.58], [3.934, 9.491, 23.17], [6.851, 2.425, 17.895], [2.462, 9.49, 21.778], [7.711, 9.496, 21.782], [5.012, 9.444, 19.488], [1.346, 0.741, 22.061], [4.166, 0.752, 18.994], [1.348, 7.741, 22.063], [2.79, 7.742, 23.593], [2.789, 0.744, 23.586], [9.186, 2.491, 23.168], [1.348, 4.24, 22.062], [7.701, 0.476, 18.204], [3.89, 3.229, 18.529], [0.813, 7.737, 19.884], [6.599, 7.745, 22.07], [6.343, 4.16, 19.94], [10.432, 5.846, 19.434], [1.252, 4.308, 19.912], [5.182, 9.494, 21.587], [2.195, 7.995, 17.48], [9.512, 6.12, 16.308], [9.185, 9.494, 23.17], [8.042, 4.242, 23.598], [10.415, -0.864, 19.462], [10.484, 0.742, 23.54], [5.232, 4.243, 23.546], [2.46, 5.991, 21.78], [6.596, 0.744, 22.071], [0.524, 9.256, 17.598], [9.327, 1.033, 19.22], [3.934, 5.99, 23.172], [3.932, 2.491, 23.17], [7.271, 7.753, 17.99], [10.429, 5.99, 21.58], [5.232, 7.741, 23.543], [3.115, 6.094, 17.436], [2.789, 4.241, 23.592], [6.333, 7.909, 19.881], [6.51, 0.654, 19.944], [9.188, 5.992, 23.171], [8.042, 7.748, 23.597], [6.038, 6.088, 17.584], [10.731, 2.493, 19.378], [0.558, 6.412, 17.58], [5.181, 5.992, 21.587], [10.484, 4.239, 23.536], [5.181, 2.492, 21.588], [2.461, 2.493, 21.775], [10.484, 7.737, 23.539], [9.374, 3.96, 19.063], [3.512, 8.333, 18.916], [6.175, 9.544, 17.734], [6.68, 2.572, 14.417], [4.607, 6.368, 16.127], [9.674, 2.75, 14.347], [7.71, 5.995, 21.787], [8.171, 2.623, 15.593], [3.025, 1.579, 17.514], [1.224, 0.702, 19.946], [8.365, 7.662, 16.284], [2.779, -0.323, 16.822], [0.891, 8.912, 12.618], [7.532, 4.512, 18.373], [8.586, 6.297, 18.658], [1.197, 3.972, 14.492], [10.412, 5.735, 14.685], [4.861, 4.994, 14.778], [1.05, 2.09, 17.526], [6.353, 6.421, 13.421], [3.564, 3.038, 12.84], [9.053, 3.567, 12.224], [4.353, 9.638, 15.105], [3.933, 5.472, 19.422], [0.407, 0.253, 15.91], [8.343, 4.445, 16.434], [4.768, 3.05, 14.428], [3.851, 2.085, 15.84], [3.126, 7.857, 15.705], [5.681, 7.725, 15.118]]}, "run_times": ["melt and quench of 2 cells with the learned potential PET-MAD, 64 runs (161 atoms): 2,574 to 8,389 s each on 4 vCPUs (AMD EPYC, Intel Xeon).", "r²SCAN relaxation, 128 runs (161 atoms): 114 to 1,259 s each on 16 vCPUs (AMD EPYC, Intel Xeon).", "HSE06 single point, 4 runs (161 atoms): 429 to 962 s each on 16 vCPUs (AMD EPYC, Intel Xeon)."]}